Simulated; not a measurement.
{"step": "(Cp)* + O* → cyclo[CCHCHCHCH]* + OH*", "abbreviations": {"Cp": "cyclopentadienyl, C5H5"}, "face": "Ru(10-11)", "about": "Part of a network of reactions for the thermal atomic layer deposition of Ru on itself. The slab was cut from the crystal at rev-vdW-DF2's lattice (a = 2.711, c = 4.276 Å), and is 6.5 Å thick, with its lowest 50% of atoms held. In rev-vdW-DF2 its surface energy is 10% above that of the lowest face that was tried, (0001). In rev-vdW-DF2's tests of this slab with Cl, CO and an adatom, a finer k-mesh than the energies' moved an energy of adsorption by up to 0.02 eV (1.0%), a wider cell (where the site was the same) by 0.008 eV (0.4%), and more held layers by 0.09 eV (4.8%), where the percentages are of those energies' mean size.", "method": "Plane-wave PAW DFT in our DFT code. rev-vdW-DF2 made the structures and vibrations, from starts that learned potentials proposed, and r²SCAN+rVV10, optB88-vdW and RPBE are single points on those structures. optB88-vdW is close kin to rev-vdW-DF2, so their agreement shows little, and RPBE has no dispersion, so it binds large fragments too weakly. A star marks what is adsorbed. Each fragment is alone in its cell on a clean face, where a film that grows is crowded and rough. Energies are electronic, with no zero-point energy unless they say so. The slab is Ru56, with its lowest 28 atoms held, in a cell of 0.93 nm² by 22.5 Å, with a dipole correction. Its k-mesh is 2×2 shifted for structures and 3×3 for energies, which are extrapolated from a Gaussian smearing of 0.2 eV. Each energy had a search for lower electronic states. rev-vdW-DF2's also tested for a magnet, and the other methods have spin only where it found one. Wavenumbers are with the slab held still, so by the reduced mass the stretch of a bond to one of its atoms is too low, by up to about half where that atom is much the lighter. Reactants and products are each at their lowest found, and apart, from runs that aren't among those timed here. Atoms count as bonded within 1.22 times the sum of their covalent radii plus 0.1 Å, and hollows of different stacking aren't told apart.", "search": "The learned potential PET-MAD began 18 scans and 40 guesses with the bonds half made, and refined the lowest, which it also tried at 24 other places. Another learned potential climbed from 32 copies of the lowest tops. DFT tried 4 of the lowest paths, and a lower one may exist. Moves between sites and conformers are taken to be faster than the step. One calculator jumped between all these structures, which is the likely cause of any warning on its trajectory's energy.", "known_errors": ["Against 15 barriers of small molecules on Ru, Rh, Ir and NiAl, derived from measurements (three are those of functionals that match molecular beams, one of them RPBE), the mean absolute error was 0.41 eV (46% of the mean size) in rev-vdW-DF2, 0.50 (55%) in r²SCAN+rVV10, 0.35 (39%) in optB88-vdW and 0.16 (18%) in RPBE. On average rev-vdW-DF2 put the 7 from the gas 0.56 eV (77%) too low, the 5 splittings on the surface 0.29 eV (31%) too low and the 3 recombinations 0.28 eV (22%) too high. In rev-vdW-DF2, 29 differences between them of over 0.2 eV (0.87 on average) were 58% off, and 86% had the right sign. So rev-vdW-DF2 missed our pass mark (0.2 eV and 25%, with differences under 50% off and 85% right in sign). RPBE met it. Trends between faces are barely tested. No measured case had a halogen, a precursor or a large ligand, or was on Mo or a silicide.", "A random 162 steps were searched again on PET-MAD alone, about three times as hard and from another seed. In rev-vdW-DF2 its top was over 0.1 eV lower (about 14% of a typical barrier) in 24, and that much higher in 11. Only 10 of the lower ones were converged saddles that lead to the products, and those were at most 0.5 eV lower.", "As a test of the program alone, VASP made r²SCAN+rVV10 single points on the same structures for 1099 steps of smaller fragments without spin. Its barriers differed from our DFT code's by a mean 0.004 eV (0.6% of their mean size), and by at most 0.03."], "outcome": "The top is a saddle that was converged on DFT's forces, with a negative curvature along its mode. DFT relaxations from its two sides gave the structures before and after it. Those could stop at 0.05 eV/Å, so either may be a shelf and no true minimum.", "top_above_the_reactants_eV": {"rev-vdW-DF2": 1.48, "r²SCAN+rVV10": 1.55, "optB88-vdW": 1.45, "RPBE": 1.44, "range": "0.11 eV, 7% of their mean size (0.10 eV without RPBE)"}, "reaction_energy_eV": {"rev-vdW-DF2": 0.6, "r²SCAN+rVV10": 0.57, "optB88-vdW": 0.61, "RPBE": 0.64, "range": "0.07 eV, 12% of their mean size (0.04 eV without RPBE)", "signs": "agree"}, "rates": {"about": "By transition-state theory, at kT/h over the highest in free energy of the top and the two sides, with no tunnelling, diffusion or count of equivalent paths. Where two fragments meet, a constant is per site, and is to be multiplied by both coverages. The adsorbate's atoms vibrate harmonically on a rigid slab, with imaginary modes and those under 50 cm⁻¹ raised to that, which understates the entropy of what is loosely bound.", "°C": [200, 300, 400], "forward": {"rev-vdW-DF2_zero_point_change_to_the_top_eV": -0.1, "rev-vdW-DF2_prefactor_over_the_top_at_300_°C_per_s": "1.3e+13", "log10_rate_constant_per_s": {"rev-vdW-DF2": [-1.7, 0.9, 2.8], "r²SCAN+rVV10": [-2.4, 0.4, 2.3], "optB88-vdW": [-1.4, 1.2, 3.0], "RPBE": [-1.3, 1.3, 3.1], "range": [1.1, 0.9, 0.8], "range_without_RPBE": [1.0, 0.8, 0.7]}}, "backward": {"rev-vdW-DF2_zero_point_change_to_the_top_eV": -0.08, "rev-vdW-DF2_prefactor_over_the_top_at_300_°C_per_s": "7.8e+12", "log10_rate_constant_per_s": {"rev-vdW-DF2": [4.3, 5.8, 6.9], "r²SCAN+rVV10": [3.4, 5.0, 6.2], "optB88-vdW": [4.8, 6.2, 7.2], "RPBE": [5.2, 6.5, 7.5], "range": [1.8, 1.5, 1.3], "range_without_RPBE": [1.4, 1.2, 1.0]}}}, "in_rev-vdW-DF2": {"apart": {"(Cp)*": "C to 1 Ru (×3); C to 2 Ru (×2)", "O*": "O to 3 Ru", "cyclo[CCHCHCHCH]*": "C to 2 Ru (×2); C to 1 Ru (×3)", "OH*": "O to 3 Ru"}, "along_the_path": {"before": {"eV_against_the_top_on_the_structures_mesh": -1.47, "parting_C9–H10_Å": 1.09, "forming_H10–O11_Å": 2.94, "bonded": "C to 1 Ru (×4); C to 2 Ru; O to 3 Ru"}, "top": {"eV_against_the_top_on_the_structures_mesh": 0.0, "parting_C9–H10_Å": 1.45, "forming_H10–O11_Å": 1.19, "bonded": "C to 1 Ru (×4); C to 2 Ru; O to 2 Ru"}, "after": {"eV_against_the_top_on_the_structures_mesh": -0.32, "parting_C9–H10_Å": 2.2, "forming_H10–O11_Å": 0.98, "bonded": "C to 1 Ru (×4); C to 3 Ru; O to 2 Ru"}}, "at_the_top": {"bonds_to_the_slab_Å": {"C1–Ru(s)": [2.13], "C3–Ru(s)": [2.41], "C5–Ru(s)": [2.21], "C7–Ru(s)": [2.13], "C9–Ru(s)": [2.35, 2.39], "O11–Ru(s)": [2.0, 2.02]}, "own_bonds_Å": {"C1–C3": 1.44, "C3–C5": 1.45, "C5–C7": 1.48, "C1–C9": 1.47, "C7–C9": 1.47, "H10–O11": 1.19}, "bader_charge_e": -1.14, "bader_charges_e": {"C1": -0.12, "C3": -0.12, "C5": -0.14, "C7": -0.14, "C9": -0.37, "O11": -0.95}, "work_function_eV": {"clean": 5.2, "with_it": 4.64}, "d_band_centre_of_the_bonded_atoms_when_clean_eV": -1.38, "largest_move_of_a_slab_atom_Å": 0.13, "wavenumbers_cm-1": "1297i 86 152 181 252 321 350 384 448 503 580 595 724 746 750 775 799 860 924 948 989 1018 1085 1118 1213 1238 1284 1314 1326 3045 3057 3067 3120", "structure_Å": "C1 0.00 0.00 2.04; H2 0.28 0.96 2.47; C3 0.76 -1.21 2.20; H4 1.76 -1.26 2.63; C5 -0.12 -2.36 2.08; H6 0.02 -3.26 2.68; C7 -1.47 -1.81 1.80; H8 -2.37 -2.31 2.17; C9 -1.38 -0.35 1.64; H10 -2.79 -0.03 1.69; O11 -3.94 -0.19 1.46; Ru(s) 0.71 -0.17 0.04; Ru(s) 0.68 -2.92 0.11; Ru(s) -1.60 -1.62 -0.32; Ru(s) -1.62 1.13 -0.23; Ru(s) -4.28 -1.62 0.07; Ru(s) -4.29 1.21 0.08"}}, "run_times": ["a search for a fragment's poses with the learned potential PET-MAD (66 atoms): 385 s on 16 vCPUs (AMD EPYC).", "a search for a step's saddles with the learned potential PET-MAD (67 atoms): 454 s on 16 vCPUs (Intel Xeon).", "rev-vdW-DF2 search for a saddle and its ends in our DFT code, with the learned potential PET-MAD choosing the steps, 2 runs (67 atoms): 624 to 1,785 s each on 16 vCPUs (Intel Xeon).", "rev-vdW-DF2 relaxation of a slab in our DFT code (56 atoms): 27 s on 16 vCPUs (AMD EPYC).", "rev-vdW-DF2 single point on a slab in our DFT code, with a search for lower electronic states, 3 runs (56 to 67 atoms): 19 to 523 s each on 16 vCPUs (AMD EPYC, Intel Xeon).", "r²SCAN+rVV10 single point on a slab in our DFT code, with a search for lower electronic states, 2 runs (56 to 67 atoms): 134 to 191 s each on 16 vCPUs (AMD EPYC).", "optB88-vdW single point on a slab in our DFT code, with a search for lower electronic states, 2 runs (56 to 67 atoms): 45 to 120 s each on 16 vCPUs (AMD EPYC, Intel Xeon).", "RPBE single point on a slab in our DFT code, with a search for lower electronic states, 2 runs (56 to 67 atoms): 41 to 65 s each on 16 vCPUs (AMD EPYC, Intel Xeon).", "searches for saddles and their ends with a learned potential, and not DFT (67 atoms): 21 s on one shared H100.", "rev-vdW-DF2 force constants of an adsorbate by finite differences in our DFT code, 2 runs (67 atoms): 458 to 884 s each on 16 vCPUs (Intel Xeon)."]}